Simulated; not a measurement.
{"formula": "Ca2PdP", "space_group": "P2_1/m", "property": "optical response and colour of a metal", "method": {"name": "r²SCAN", "program": "dft", "known_error": "In our tests on 21 metals, its reflectance near 633 nm missed the measured one by 4 percentage points in the median, but by 19 to 28 in copper, TiN and AuAl₂, and in an earlier test by 38 in VN."}, "notes": ["The spectrum is that of independent particles, without local fields or spin–orbit coupling. The free electrons' damping isn't calculated, but taken as 0.1 eV. The transitions between bands are smeared by 0.1 eV, and their lifetimes, which would smooth peaks and dips, are left out.", "A reflectance is a flat surface's at normal incidence, and the colour is that of its mirror reflection in daylight. They and ε are means over polarisations. The film is free-standing and has that mean ε, and the sunlight is AM1.5G. The sphere is far smaller than the wavelength, and a value for a range is a mean over photon energy.", "The lowest plasmon is taken as the first energy at which ε₁ rises through zero with an ε₂ under 2, or under 5 if that zero is sharp. The strongest peak of energy loss can lie far higher."], "structure": {"cell": {"a": 5.613, "b": 4.326, "c": 7.962, "beta": 108.41}, "sites": [["Ca", "2e", 0.2083, 0.25, 0.4215], ["Ca", "2e", 0.7111, 0.25, 0.9345], ["Pd", "2e", 0.1707, 0.25, 0.7765], ["P", "2e", 0.6561, 0.25, 0.2917]], "relaxed_in": "r²SCAN", "starting_structure": "a calculated one from the Alexandria database"}, "values": {"unscreened_plasma_energy_of_free_electrons_eV": 2.23, "least_unscreened_plasma_energy_over_polarisations_eV": 1.21, "polarisation_of_plasmon_and_onset": "in the direction in which the crystal conducts best", "lowest_plasmon_eV": 0.78, "interband_onset_eV": null, "width_of_clear_window_above_plasmon_eV": 0.0, "reflectance_percent": {"450 nm": 40, "550 nm": 44, "633 nm": 41, "650 nm": 40}, "permittivity_at_633_nm": {"ε1": 9.1, "ε2": 12}, "interband_ε2": {"0.5 eV": 12, "0.75 eV": 3.1, "1 eV": 4.1, "1.25 eV": 8.9, "1.5 eV": 10, "2 eV": 12, "3 eV": 8.5, "5 eV": 5.5}, "colour_CIELAB": {"L*": 72, "a*": -5, "b*": 3, "C*": 6}, "sunlight_absorbed_by_an_opaque_piece_percent": 61, "daylight_through_a_10_nm_film_percent": 31, "width_of_hyperbolic_range_eV": 0.11, "absorption_of_a_small_sphere_in_water_um2_per_um3": {"400 to 700 nm": 17, "700 to 1350 nm": 4.6}, "mean_interband_ε2_from_800_to_2500_nm": 6.6}, "ground_state": {"method": "r²SCAN", "program": "dft", "energy_above_hull_meV_per_atom": 120, "magnetic_order": "none"}, "notes_on_the_results": {"notes": ["The free electrons' plasma energy is 2.23 eV (2.8 along b, 2.4 at 21° from a and 1.2 at 40° from c). The plasmon is given for light polarised in the direction in which the crystal conducts best. With the transitions between bands, the lowest plasmon lies at 0.78 eV, where that polarisation's ε₁ rises through zero and ε₂, with the free electrons' part, is 4.1. With such a loss a zero counts only if its width is under a fifth of its energy, and this one's width is 0.15 eV, which depends on the assumed damping.", "Up to 8 eV, the mean ε₂ of the transitions between bands has local peaks of 16 at 2.3 eV and 8.5 at 4.1 eV. For light polarised in the direction in which the crystal conducts best, the ε₂ of the transitions between bands is already over 1 at 0.3 eV, the lowest energy that is looked at, so no onset is given. It is over 1 at the plasmon, so no clear window, in which it would stay under 1, opens there.", "At 633 nm, by axis, ε is 5.8 + 17i along b, 6.7 + 9.7i at 12° from a and 15 + 9.8i at 30° from c. Depending on the polarisation, the reflectance runs from 35 to 47%, a contrast of 11 points by the unrounded values.", "Between 0.5 and 5 eV, a small sphere of it in water absorbs with its most prominent peak at 0.73 eV, where its cross-section for each volume is 10 μm² per μm³ and ε is −3.0 + 4.4i for the polarisation that absorbs most. By 5 eV that cross-section has risen further, to 66. The sphere's plasmon needs ε₁ near −3.5 and a small ε₂.", "From 0.59 eV to 0.70 eV the crystal is hyperbolic: ε₁ is negative for one polarisation and positive for another, and in both larger in size than ε₂. The loss matters least at 0.65 eV, where ε is −9.7 + 6.3i along b and 7.5 + 4.6i at 51° from c. Its lower end is set by the positive ε₁, and just beyond it ε is 6.6 + 6.6i at 50° from c. Its upper end is set by the negative ε₁, and just beyond it ε is −4.5 + 4.7i along b."]}, "run_times": {"this_property": ["r²SCAN single point with independent-particle optics (8 atoms, 324 k-points, 126 bands, k·p interpolation between the k-points): 3.0 min on 4 vCPUs (Intel Xeon)."]}}